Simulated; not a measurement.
{"formula": "Rb3Pb2SnCl9", "space_group": "P-3m1", "property": "spin–orbit splittings at the band edges", "method": {"name": "r²SCAN with spin–orbit coupling", "program": "dft", "known_error": "In our tests on 11 semiconductors with no atom heavier than tellurium, r²SCAN's split-off energies were typically 5% under the measured ones (in Carrier and Wei, arXiv:cond-mat/0403409), while its gaps are usually too narrow, and its spin splittings have had only one test against measurement (Sakano et al., arXiv:1205.3005)."}, "notes": ["The bands, and so the gap, were made self-consistent with spin–orbit coupling, with no atom moved.", "The crystal has an inversion, which with time reversal keeps every level twofold, so no band's spins are split.", "The remaining notes are on the crystal's structure and ground state.", "Without spin–orbit coupling, the gap in r²SCAN+rVV10 of a compound of Pb, Bi or Po can be far wider than the real one, as it is in PbTe and Bi₂Te₃.", "With spin–orbit coupling a gap in r²SCAN+rVV10 is usually too narrow, so it needn't be nearer the real one than the gap without."], "caution": "The crystal's structure or ground state is in some doubt; see the notes after the results.", "structure": {"cell": {"a": 7.867, "c": 9.748}, "sites": [["Rb", "1a", 0, 0, 0], ["Rb", "2d", "1/3", "2/3", 0.2848], ["Pb", "2d", "1/3", "2/3", 0.8252], ["Sn", "1b", 0, 0, 0.5], ["Cl", "3e", 0.5, 0, 0], ["Cl", "6i", 0.1595, 0.8405, 0.6743]], "relaxed_in": "r²SCAN+rVV10", "starting_structure": "a calculated one from the Alexandria database"}, "values": {"r²SCAN_gap_without_the_coupling_eV": 1.8, "r²SCAN_gap_with_the_coupling_eV": 0.8, "valence_top_at": "A", "conduction_bottom_at": "A", "valence_spin_splitting_meV": 0, "valence_spin_splitting_coefficient_α_eV_Å": 0, "conduction_split_off_energy_eV": 1.36, "conduction_spin_splitting_meV": 0, "conduction_spin_splitting_coefficient_α_eV_Å": 0}, "ground_state": {"method": "r²SCAN+rVV10", "program": "dft", "energy_above_hull_meV_per_atom": 87, "magnetic_order": "none"}, "notes_on_the_results": {"notes": ["Without the coupling, the conduction edge at A has three levels within 38 meV. With it, the second pair of levels there lies 1.33 eV higher than the first, and the third 1.38 eV higher. That fits one threefold level which the crystal field has split, with a split-off energy of 1.36 eV, though the levels' orbitals weren't examined.", "Without the coupling, the valence edge isn't a threefold level that lies clear of the other bands, so it gets no split-off energy.", "The remaining notes are on the crystal's structure and ground state.", "The crystal's relaxation moved far from the starting structure."]}, "run_times": {"this_property": ["r²SCAN single point, 2 runs (15 atoms): 5 s (18 k-points) and 10 s (100 k-points) on 4 vCPUs (AMD EPYC).", "r²SCAN single point with band energies (15 atoms, 18 k-points, bands at 44 k-points): 6 s on 16 vCPUs (AMD EPYC).", "r²SCAN single point with band energies (15 atoms, 18 k-points, bands at 11 k-points): 8 s on 4 vCPUs (AMD EPYC).", "r²SCAN+SOC single point with band energies (15 atoms, 18 k-points, with a search for the band edges over many further k-points): 9 s on 16 vCPUs (AMD EPYC).", "Together these used 5.5 vCPU-minutes."]}}